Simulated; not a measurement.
{"formula": "Tl2MoCl2F4", "space_group": "C2/m", "property": "electric field gradients and quadrupole couplings", "method": {"name": "r²SCAN+U (U = 2.7 eV on Mo)", "program": "dft", "known_error": "In our tests on 74 crystals, none a known magnet or with a U, 83 quadrupole couplings lay typically 10% from the measured ones, but small ones can be far off, and in four salts with nearly degenerate d orbitals Fe's Mössbauer splittings were mostly 1.6 to 3 times too large."}, "notes": ["The gradients are for atoms at rest. Vzz is the tensor's principal value of largest size. A coupling is the size of eQVzz/h, for the isotope's tabulated quadrupole moment Q (Stone, IAEA, INDC(NDS)-0833, 2021).", "Spin–orbit coupling is left out, which can move the gradients at and beside Tl. In our tests it moved some heavy elements' by next to nothing, and Bi's in Bi₂Se₃ by over half.", "We haven't compared a gradient at Tl with measurement, so the known error doesn't cover it.", "The gradients are those of the magnetic state, whose order, uneven filling of the orbitals or slight distortion can give a site a gradient or an asymmetry that the structure's symmetry forbids. Where it makes a site's atoms differ, the largest is given. An NQR line leaves out the hyperfine field of that order, which would split it.", "The remaining notes are on the crystal's structure and ground state.", "The gap in r²SCAN+U may be too narrow, but a U on Mo or W can also open a gap in a crystal that is really a metal.", "r²SCAN+U can choose the wrong magnetic order, or give one to a crystal that really has none."], "caution": "Some of these results are doubtful; see the notes after them.", "structure": {"cell": {"a": 11.736, "b": 6.208, "c": 5.209, "beta": 94.07}, "sites": [["Tl", "4i", 0.3552, 0, 0.3362], ["Mo", "2a", 0, 0, 0], ["Cl", "4i", 0.1869, 0, 0.8158], ["F", "8j", 0.0536, 0.2249, 0.2369]], "relaxed_in": "r²SCAN+U (U = 2.7 eV on Mo)", "starting_structure": "a calculated one, made by putting other elements into a structure from the Materials Project or the Crystallography Open Database and relaxing it with the learned potential PET-OMat"}, "values": {"sites": {"Tl": {"Vzz_1e21_V_per_m2": 6.35, "asymmetry": 0.81}, "Mo": {"Vzz_1e21_V_per_m2": -5.05, "asymmetry": 0.75, "isotope": "95Mo", "quadrupole_coupling_size_MHz": 2.68, "highest_NQR_line_MHz": 0.74}, "Cl": {"Vzz_1e21_V_per_m2": 10.6, "asymmetry": 0.12, "Vzz_axis": "towards a neighbouring Mo", "isotope": "35Cl", "quadrupole_coupling_size_MHz": 21.0, "highest_NQR_line_MHz": 10.5}, "F": {"Vzz_1e21_V_per_m2": 7.51, "asymmetry": 0.7}}}, "ground_state": {"method": "r²SCAN+U", "program": "dft", "energy_above_hull_meV_per_atom": 0, "magnetic_order": "antiferromagnetic", "kind_of_order_is_decided_in_this_method": false}, "notes_on_the_results": {"notes": ["By Löwdin's projections, Cl's p orbital along the axis of Vzz holds 1.69 electrons, and the two across it 1.86 each on average. These counts move charge from anions to cations, so they compare only between sites with like neighbours, and to about 0.03 electron. In our tests an imbalance of under 0.2 electron followed the gradient poorly.", "Where the asymmetry is near 1, Vzz's sign and axis say little.", "The remaining notes are on the crystal's structure and ground state.", "The magnetic order is undecided, since the lowest states are too close to rank with confidence.", "The gap depends on the order: in r²SCAN+U and on the same k-points, another state, with a net moment of 2.0 μB per formula unit, has a gap that is 0.09 eV narrower.", "The electrons with a U may settle in several states, and this is the lowest that a search found in this cell."]}, "run_times": {"this_property": ["r²SCAN+U single point with electric field gradients (18 atoms, 96 k-points, spin-polarised): 11 s on 16 vCPUs (AMD EPYC).", "r²SCAN+U single point (18 atoms, 96 k-points, spin-polarised): 14 s on 16 vCPUs (AMD EPYC).", "Together these used 6.7 vCPU-minutes."]}}